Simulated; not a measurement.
{"formula": "Y7In", "space_group": "Fm-3m", "property": "optical response and colour of a metal", "method": {"name": "r²SCAN", "program": "dft", "known_error": "In our tests on 21 metals, its reflectance near 633 nm missed the measured one by 4 percentage points in the median, but by 19 to 28 in copper, TiN and AuAl₂, and in an earlier test by 38 in VN."}, "notes": ["The spectrum is that of independent particles, without local fields or spin–orbit coupling. The free electrons' damping isn't calculated, but taken as 0.1 eV. The transitions between bands are smeared by 0.1 eV, and their lifetimes, which would smooth peaks and dips, are left out.", "A reflectance is a flat surface's at normal incidence, and the colour is that of its mirror reflection in daylight. They and ε are means over polarisations. The film is free-standing and has that mean ε, and the sunlight is AM1.5G. The sphere is far smaller than the wavelength, and a value for a range is a mean over photon energy.", "The lowest plasmon is taken as the first energy at which ε₁ rises through zero with an ε₂ under 2, or under 5 if that zero is sharp. The strongest peak of energy loss can lie far higher. Over 8 eV ε₁ often grazes zero, so the plasmon can be many eV wide, and another zero could have counted. Its energy hasn't been tested against measurement."], "structure": {"cell": {"a": 10.022}, "sites": [["Y", "4a", 0, 0, 0], ["Y", "24d", 0, 0.25, 0.25], ["In", "4b", 0.5, 0.5, 0.5]], "relaxed_in": "r²SCAN", "starting_structure": "a calculated one from the Alexandria database"}, "values": {"unscreened_plasma_energy_of_free_electrons_eV": 2.13, "lowest_plasmon_eV": 11.81, "interband_onset_eV": null, "reflectance_percent": {"450 nm": 46, "550 nm": 53, "633 nm": 63, "650 nm": 65}, "permittivity_at_633_nm": {"ε1": -8.3, "ε2": 11}, "interband_ε2": {"0.5 eV": 103, "0.75 eV": 56, "1 eV": 34, "1.25 eV": 34, "1.5 eV": 23, "2 eV": 11, "3 eV": 8.2, "5 eV": 5.5}, "plasmonic_quality_−ε1/ε2_at_633_nm": 0.73, "colour_CIELAB": {"L*": 79, "a*": 2, "b*": 8, "C*": 9}, "sunlight_absorbed_by_an_opaque_piece_percent": 39, "daylight_through_a_10_nm_film_percent": 37, "absorption_of_a_small_sphere_in_water_um2_per_um3": {"400 to 700 nm": 26, "700 to 1350 nm": 5.1}, "mean_interband_ε2_from_800_to_2500_nm": 46}, "ground_state": {"method": "r²SCAN", "program": "dft", "energy_above_hull_meV_per_atom": 112, "magnetic_order": "none"}, "notes_on_the_results": {"notes": ["The mean ε₁ first rises through zero at 0.17 eV, but with an ε₂ of 162 that is too damped to count as a plasmon. The lowest zero that is sharp, or has little loss, is the plasmon at 11.81 eV.", "The mean ε₂ of the transitions between bands is already over 1 at 0.3 eV, the lowest energy that is looked at, so no onset is given. A clear window, in which it stays under 1 just above the plasmon, is looked for only where the plasmon lies under 5 eV.", "The absorption of a small sphere of it in water has no strong, clear peak between 0.5 and 5 eV, but rises to 92 μm² per μm³ by 5 eV. The sphere's plasmon needs ε₁ near −3.5 and a small ε₂."]}, "run_times": {"this_property": ["r²SCAN single point with independent-particle optics (8 atoms, 6×6×6 k-mesh, 150 bands, k·p interpolation between the k-points): 50 s on 4 vCPUs (AMD EPYC)."]}}